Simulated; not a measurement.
{"what": "Modifying a surface, as before an etch: added H, on Si(111), with one H on each top Si atom", "coverage": "8 H atoms in the cell, which is 6.9 per nm², or 8/9 for each (1×1) cell of the unreconstructed face", "series": "The coverage changes, through 2, 4, 6, 8 and 12 in the cell.", "method": "Plane-wave PAW DFT in our DFT code, with a smooth cutoff centred on 570 eV, a Γ-centred 3×3 mesh, a dipole correction, and Gaussian smearing of 0.02 eV, extrapolated to zero. Slabs and gases were relaxed in r²SCAN+rVV10. RPBE, rev-vdW-DF2 and HSE06 are single points on the r²SCAN+rVV10 structures and lattice, and of those only rev-vdW-DF2 has dispersion. The cell keeps the untreated lattice, so a modified layer can be strained. Energies have no zero-point, thermal or spin–orbit terms, and none is a barrier. Each slab's energy had a search for lower electronic states, spin-polarised ones included (a lighter one in HSE06). Each gas is the lowest of a few shapes, in each functional's own lowest spin, which needn't be the measured ground state.", "starting_surface": "H₁₈Si₅₄, over 115.2 Å². The slab was cut from the bulk crystal, with 3 bilayers and an H-capped back. The lowest bilayer and its H are held.", "search": "Basin hopping with short anneals, on the learned potentials PET-MAD-XS and PET-MAD-S (1.6), which have no spin, tried 5,371 structures, with the added atoms on the surface, in its bonds and beneath it. From the lowest, 200 more were tried on another learned potential. In at least one round the lowest there didn't count, as part of its layer had come off or stood too high. The lowest structures on like materials and at a neighbouring coverage (after a further search) were also tried here, first on a learned potential. The structure shown was missed by this coverage's own search, and made from the lowest on a material with other elements of the same groups. The surface's own atoms could move, but none was added or lost. A structure didn't count if a molecule had come off (but for a hydride that hydrogen bonds hold), if two like added atoms had bonded, if one lay among the held atoms, or if it stood over 6 Å above the starting top. DFT calculated 22 of them and relaxed 14, with PET-MAD-S choosing the optimiser's steps. The lowest in this cell needn't be the real surface's form, nor one that it can reach.", "known_errors": "This kind's check against measurements passed for structures, and missed for energies and levels. In r²SCAN+rVV10, 25 bond lengths of adatoms on metals, Si and Ge were off by a mean 1.3% (0.03 Å), and the commonest site was right in all 30 layers, though for I on Ni(100) the lowest structure was a rebuilt one, and not the measured overlayer. It overbound H, O, Cl and I on metals by a mean 12% of the bond to the free atom (0.41 eV in 14 cases, against a mark of 8%), and by 28% in the four with a halogen. On those 14, rev-vdW-DF2 erred by 12% and RPBE by 5%. They take the lowest calculated coverage, which can be below the measured one. In r²SCAN+rVV10, eight changes of a work function, ionisation energy or electron affinity were off by a mean 38% (0.51 eV, against a mark of 25%), and 11 of 12 measured signs were right. The largest error was 87% (2.6 eV), for O on diamond, where the search found a rebuilt layer that the real surface needn't have. No binding energy was checked on a semiconductor. Against nine measured enthalpies of reactions among main-group gases, the bare electronic energies were off by a mean 2% (0.16 eV) in r²SCAN+rVV10, 8% in RPBE, 5% in rev-vdW-DF2 and 2% in HSE06. Against four of tungsten's fluorides, which also lack spin–orbit coupling, r²SCAN+rVV10 overbound by a mean 7% (0.9 eV). Removal energies haven't been checked against measurements, and aren't etch rates. They can jump by several eV between coverages, with how well the hole heals. Of about 1,600 whose remaining atoms another calculation also reached, a fifth were over 10% lower with the rest in its lowest known form. RPBE's removal energies can be far below the others'. In one test each on Si, TiN and HfO₂, relaxing the slabs in RPBE at its own volume raised them by 1, 5 and 19% (up to 0.65 eV), which closed under a fifth of that difference. A second search, twice as hard and from another seed, ended over 0.05 eV a cell above or below the first in 3 of 78 plain overlayers, and in 33 of 76 rebuilt layers. Those 33 differed by a median 3% of the mean reaction energy (0.04 eV), and four by over 10%. On the same structures and one k-point, VASP differed from our DFT code by a mean 0.7% in both 173 reaction energies (0.01 eV) and 100 removal energies (0.03 eV). Lower structures can still have been missed. A rebuilt layer's shift of levels depends on the structure that its search ended in, which all the methods share. In 76 such layers a second search moved it by a mean 22% (0.24 eV) in r²SCAN+rVV10, and by up to 2 eV, with a change of sign. It moved 78 plain overlayers' shifts by a mean 4%, and seven of those by 0.05 to 0.5 eV.", "lowest_structure_in_r²SCAN+rVV10": "Back bonds broken in the cell: 5. Added atoms that lie beneath a neighbour: 0. Atoms other than H, N, O, S and halogens that lie over 1.2 Å from the starting places that they best match: 2 Si (up to 5.2 Å; 2 lifted by over 1.5 Å, and at most 3.3). New bonds among the surface's own atoms: 1 Si–Si.", "reaction_energies_eV (negative is downhill)": [{"reaction": "1/2 H₂(g) → H(surface)", "mean_from_the_starting_surface": {"r²SCAN+rVV10": 0.1, "RPBE": 0.15, "rev-vdW-DF2": 0.11, "HSE06": 0.1}, "methods_on_its_sign": "they agree", "mean_from_6_to_8_in_the_cell": {"r²SCAN+rVV10": 0.13, "RPBE": 0.09, "rev-vdW-DF2": 0.13, "HSE06": 0.08}}, {"reaction": "H(g) → H(surface)", "mean_from_the_starting_surface": {"r²SCAN+rVV10": -2.23, "RPBE": -2.14, "rev-vdW-DF2": -2.32, "HSE06": -2.17}, "methods_on_its_sign": "they agree"}], "taking_off_an_atom": {"about": "The energy to take one atom of the surface into the gas, alone or with ligands from within 5 Å. PET-MAD-S ranked up to 12 unlike atoms that have enough within that reach, mostly with only their own and the nearest others, and DFT relaxed what the easiest of those left behind. That had no further search, so each value is an upper bound on its reaction's energy in this cell. A lone atom was taken from a modified site. Bonds and moves are net changes, since a like atom can drop into the hole. Only these products were tried.", "from_this_surface": [{"leaves_as": "SiH₃(g)", "its_unpaired_electrons_in_r²SCAN+rVV10": 1, "energy_eV": {"r²SCAN+rVV10": 2.77, "RPBE": 2.4, "rev-vdW-DF2": 2.81, "HSE06": 2.73}, "methods_on_the_sign": "they agree", "bonds_cut": {"Si–Si": 1, "Si–H": 2}, "net_bonds_gained_by_the_rest": {"Si–H": 1}, "its_ligands": "It had 3 of its 3 ligands, but by the net change it left 1 of those behind, and took 1 from other atoms.", "atoms_tried": 12, "largest_move_of_the_rest_Å": 1.84, "with_the_rest_in_its_lowest_known_form": {"about": "Another calculation reached a lower structure of the remaining atoms, by taking SiH₃ off the surface with added H (8 in the cell), in another structure of that surface. Getting there from this one may take several hops, which weren't calculated.", "energy_eV": {"r²SCAN+rVV10": 2.6, "RPBE": 2.19, "rev-vdW-DF2": 2.65, "HSE06": 2.56}}}, {"leaves_as": "SiH₂(g)", "its_unpaired_electrons_in_r²SCAN+rVV10": 0, "energy_eV": {"r²SCAN+rVV10": 2.91, "RPBE": 2.36, "rev-vdW-DF2": 2.67, "HSE06": 2.65}, "methods_on_the_sign": "they agree", "bonds_cut": {"Si–Si": 1, "Si–H": 1}, "net_bonds_gained_by_the_rest": {"Si–H": 1}, "its_ligands": "It had 2 of its 2 ligands already.", "atoms_tried": 12, "largest_move_of_the_rest_Å": 1.74, "with_the_rest_in_its_lowest_known_form": {"about": "Another calculation reached a lower structure of the remaining atoms, by taking SiH₂ off the surface with added H (8 in the cell), in another structure of that surface. Getting there from this one may take several hops, which weren't calculated.", "energy_eV": {"r²SCAN+rVV10": 2.81, "RPBE": 2.27, "rev-vdW-DF2": 2.57, "HSE06": 2.57}}}, {"leaves_as": "SiH₄(g)", "its_unpaired_electrons_in_r²SCAN+rVV10": 0, "energy_eV": {"r²SCAN+rVV10": 0.9, "RPBE": 0.41, "rev-vdW-DF2": 0.81, "HSE06": 0.71}, "methods_on_the_sign": "they agree", "bonds_cut": {"Si–Si": 1, "Si–H": 1}, "net_bonds_gained_by_the_rest": {"Si–Si": 1}, "its_ligands": "It had 3 of its 4 ligands, and took 1 from other atoms.", "atoms_tried": 12, "largest_move_of_the_rest_Å": 1.4, "with_the_rest_in_its_lowest_known_form": {"about": "Another calculation reached a lower structure of the remaining atoms, by taking SiH₂ off the surface with added H (6 in the cell). Getting there from this one may take several hops, which weren't calculated.", "energy_eV": {"r²SCAN+rVV10": -0.07, "RPBE": -0.22, "rev-vdW-DF2": -0.02, "HSE06": -0.17}}}], "from_the_starting_surface": [{"leaves_as": "SiH(g)", "its_unpaired_electrons_in_r²SCAN+rVV10": 1, "energy_eV": {"r²SCAN+rVV10": 6.97, "RPBE": 5.94, "rev-vdW-DF2": 6.39, "HSE06": 6.96}, "methods_on_the_sign": "they agree", "bonds_cut": {"Si–Si": 3}, "its_ligands": "It had 1 of its 1 ligand already.", "atoms_tried": 2, "largest_move_of_the_rest_Å": 0.11, "doubts": ["Some of these results are doubtful; see the notes after them."], "notes_on_the_results": {"doubts": ["It has little or no gap in r²SCAN+rVV10, and the mesh was chosen for a slab with one."]}}]}, "the_modified_layer": {"about": "All in r²SCAN+rVV10, as means over each group. For the surface's own atoms, two numbers are the values before and after the modification. Bonds are judged by distance. A back bond joins two of the starting surface's atoms, other than H and terminal groups, and counts as broken once it's 25% longer or another atom has gone into it. ICOHP (more negative for a stronger covalent bond, and not a bond energy) and the bond order ICOBI come from our DFT code's own, still provisional projection, and compare only between bonds of the same elements. Bader's charges are left out where their basins are in doubt. Löwdin's depend on the projection, and show only trends.", "added_atoms": [{"atoms": "8 H, bonded to 1 Si", "height_over_those_Å": 0.62, "Bader_charge_e": -0.67, "Löwdin_charge_e": -0.06, "H–Si": {"length_Å": 1.485, "ICOHP_eV": -6.04, "ICOBI": 0.95}}], "lowest_and_highest_added_atom_over_the_starting_top_Å": [-3.18, 1.7], "mean_distance_to_the_nearest_like_added_atom_Å": {"H": 2.32}, "the_surface's_atoms": [{"atoms": "3 Si, bonded to 1 H of the added atoms", "rise_Å": -0.03, "Bader_charge_e": [-0.01, 0.68], "change_of_Löwdin_charge_e": 0.11, "back_bonds_an_atom": {"before": 4.0, "kept": 3.0, "broken": 1.0}, "kept_back_bonds": {"to": "Si", "length_Å": [2.35, 2.338], "ICOHP_eV": [-5.54, -5.62], "ICOBI": [0.933, 0.947]}}, {"atoms": "1 lifted Si, bonded to 2 H of the added atoms", "rise_Å": 2.55, "Bader_charge_e": [0.67, 2.06], "change_of_Löwdin_charge_e": 0.25, "back_bonds_an_atom": {"before": 3.0, "kept": 0.0, "broken": 3.0, "new": {"Si": 1.0}}}, {"atoms": "1 lifted Si, bonded to 3 H of the added atoms", "rise_Å": 3.32, "Bader_charge_e": [-0.01, 2.06], "change_of_Löwdin_charge_e": 0.38, "back_bonds_an_atom": {"before": 4.0, "kept": 1.0, "broken": 3.0}, "kept_back_bonds": {"to": "Si", "length_Å": [2.346, 2.345], "ICOHP_eV": [-5.55, -5.49], "ICOBI": [0.938, 0.974]}}], "broken_back_bonds_in_the_cell": 5}, "levels_eV": {"about": "The edges are the highest filled and lowest empty levels on the mesh, from the vacuum over the top face. The whole slab's are often states of its untreated back, so the upper half's take only levels with a third or more of their weight above about the starting slab's middle, and can jump by 1 eV or more as a level crosses that share. They are a thin slab's, which may be surface states, and aren't the bulk's ionisation energy or electron affinity.", "edges": {"r²SCAN+rVV10": {"before": {"whole_slab": [-4.92, -3.63], "upper_half": [-4.92, -3.63]}, "after": {"whole_slab": [-5.0, -3.59], "upper_half": [-5.0, -3.59]}}, "HSE06": {"before": {"whole_slab": [-5.15, -3.44], "upper_half": [-5.15, -3.44]}, "after": {"whole_slab": [-5.26, -3.42], "upper_half": [-5.26, -3.42]}}}, "rise_of_the_vacuum_level_over_the_held_atoms'_potential": {"r²SCAN+rVV10": 0.03, "RPBE": 0.05, "rev-vdW-DF2": 0.03, "HSE06": 0.06}}, "other_structures": {"others_that_r²SCAN+rVV10_relaxed_to_within_0.01_to_0.2_eV_a_cell": 2}, "structure": {"about": "Relaxed in r²SCAN+rVV10, in Cartesian Å, and without its 27 deepest atoms.", "cell": [[11.531, 0.0, 0.0], [-5.766, 9.986, 0.0], [0.0, 0.0, 30.0]], "added": ["H 4.66 7.84 13.72", "H 3.15 5.37 13.72", "H 4.30 3.24 13.71", "H 5.73 9.97 13.35", "H 1.92 3.33 13.34", "H 8.36 5.07 10.29", "H 7.48 3.54 10.28", "H 5.81 5.52 8.85"], "others": ["H -4.46 7.99 13.69", "Si 3.20 4.02 13.08", "Si 5.82 8.51 13.08", "H 1.91 7.78 12.05", "H 5.74 1.06 12.03", "H -1.89 7.82 12.03", "H -0.06 4.48 12.03", "H 9.54 1.14 12.03", "H 1.95 1.09 12.00", "Si 3.64 4.28 10.79", "Si 5.81 8.01 10.79", "H 4.96 4.97 10.73", "H 5.87 6.54 10.72", "Si 1.93 7.76 10.55", "Si 5.72 1.06 10.54", "Si -0.04 4.47 10.54", "Si 9.56 1.13 10.54", "Si -1.90 7.83 10.54", "Si 1.90 1.12 10.51", "Si 3.85 8.88 9.80", "Si 1.92 5.54 9.80", "Si -0.03 2.24 9.79", "Si 3.82 2.20 9.76", "Si -3.83 8.90 9.76", "Si 0.02 8.87 9.75", "Si -1.91 5.64 9.75", "Si 7.61 2.16 9.75", "Si 3.85 8.87 7.44", "Si 1.93 5.54 7.44", "Si -0.01 2.23 7.43", "Si 3.84 2.23 7.42", "Si -3.85 8.88 7.41", "Si -1.92 5.56 7.41", "Si 7.68 2.21 7.41", "Si 0.00 8.87 7.41", "Si 5.78 5.54 7.36", "Si 9.60 3.33 6.64", "Si 3.84 6.66 6.64", "Si 1.91 3.33 6.63", "Si 11.53 0.01 6.63", "Si 3.84 0.00 6.63", "Si 0.01 6.65 6.63", "Si 1.93 9.98 6.63", "Si -3.84 6.67 6.62", "Si 5.76 3.32 6.62"]}, "run_times": ["r²SCAN+rVV10 relaxation of the starting surface in our DFT code, with other functionals' single points (72 atoms): 305 s on 16 vCPUs (AMD EPYC).", "r²SCAN+rVV10 relaxations of a gas in our DFT code, with other functionals' single points, 6 runs (1 to 5 atoms): 29 to 682 s each on 8 vCPUs (AMD EPYC).", "relaxations with the treatment undone, on the learned potential PET-MAD-S (1.6): 26 s on 16 vCPUs (AMD EPYC 9755).", "r²SCAN+rVV10 relaxations of the surfaces that products leave behind, in our DFT code, with other functionals' single points, 3 runs (70 to 76 atoms): 1,516 to 2,408 s each on 16 vCPUs (AMD EPYC, AMD EPYC 9755, Intel Xeon 6975P-C).", "HSE06 single points in our DFT code, from r²SCAN+rVV10's states (70 atoms): 48 s on one H200.", "a look for atoms to remove, on the learned potential PET-MAD-S (1.6): 21 s on 16 vCPUs (Intel Xeon).", "basin hopping on the learned potentials PET-MAD-XS and PET-MAD-S (1.6), 3 runs (80 atoms): 1,080 to 1,316 s each on 16 vCPUs (AMD EPYC).", "random changes to structures, with no calculation: 8 s on 4 vCPUs (AMD EPYC).", "relaxations with a learned potential, and not DFT, 3 runs (80 atoms): 1 to 10 s each on one shared H100.", "r²SCAN+rVV10 relaxations of a coverage's candidates in our DFT code, with other functionals' single points, 3 runs (80 atoms): 335 to 1,337 s each on 16 vCPUs (AMD EPYC, AMD EPYC 9755).", "HSE06 single points in our DFT code, from r²SCAN+rVV10's states, 2 runs (76 to 80 atoms): 30 to 74 s each on one H100."]}